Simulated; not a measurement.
{"formula": "Sc3InN2", "space_group": "P6_3/mmc", "property": "electric field gradients and quadrupole couplings", "method": {"name": "r²SCAN", "program": "dft", "known_error": "In our tests on 74 crystals, 83 quadrupole couplings of various elements lay typically 10% from the measured ones, and within 25% four times in five, though small ones can be far off."}, "notes": ["The gradients are for atoms at rest. Vzz is the tensor's principal value of largest size. A coupling is the size of eQVzz/h, for the isotope's tabulated quadrupole moment Q (Stone, IAEA, INDC(NDS)-0833, 2021). A site's number counts its element's sites in the structure's order.", "Spin–orbit coupling is left out, which can move the gradients at and beside In. In our tests it moved some heavy elements' by next to nothing, and Bi's in Bi₂Se₃ by over half."], "caution": "Some of these results are doubtful; see the notes after them.", "structure": {"cell": {"a": 3.236, "c": 20.036}, "sites": [["Sc", "2a", 0, 0, 0], ["Sc", "4f", "1/3", "2/3", 0.1235], ["In", "2b", 0, 0, 0.25], ["N", "4f", "1/3", "2/3", 0.5667]], "relaxed_in": "r²SCAN", "starting_structure": "a calculated one from the Open Quantum Materials Database"}, "values": {"sites": {"Sc1": {"Vzz_1e21_V_per_m2": -0.12, "asymmetry": 0.0, "isotope": "45Sc", "quadrupole_coupling_size_MHz": 0.619, "highest_NQR_line_MHz": 0.133}, "Sc2": {"Vzz_1e21_V_per_m2": 1.47, "asymmetry": 0.0, "isotope": "45Sc", "quadrupole_coupling_size_MHz": 7.83, "highest_NQR_line_MHz": 1.68}, "In": {"Vzz_1e21_V_per_m2": -28.7, "asymmetry": 0.0, "Vzz_axis": "along c", "isotope": "115In", "quadrupole_coupling_size_MHz": 536, "highest_NQR_line_MHz": 89.3}, "N": {"Vzz_1e21_V_per_m2": 0.36, "asymmetry": 0.0, "isotope": "14N", "quadrupole_coupling_size_MHz": 0.176, "highest_NQR_line_MHz": 0.132}}}, "ground_state": {"method": "r²SCAN", "program": "dft", "energy_above_hull_meV_per_atom": 6, "magnetic_order": "none"}, "notes_on_the_results": {"notes": ["By Löwdin's projections, In's p orbital along the axis of Vzz holds 1.17 electrons, and the two across it 0.64 each on average. These counts move charge from anions to cations, so they compare only between sites with like neighbours, and to about 0.03 electron. In our tests such counts followed large changes of a gradient, but not always those of about 10%.", "At Sc1, Sc2 and N, a coarser mesh of k-points may change the gradient by up to a quarter, or by 0.04 × 10²¹ V/m² where it is small."]}, "run_times": {"this_property": ["r²SCAN single point with electric field gradients (12 atoms, 1,600 k-points): 8 s on 16 vCPUs (AMD EPYC).", "r²SCAN single point with electric field gradients (12 atoms, 675 k-points): 12 s on 4 vCPUs (AMD EPYC).", "r²SCAN single point (12 atoms, 675 k-points): 19 s on 4 vCPUs (AMD EPYC).", "Together these used 4.2 vCPU-minutes."]}}